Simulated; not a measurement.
{"formula": "Rb2Li14Pb3O14", "space_group": "Immm", "property": "point defect", "of": {"defect": "O vacancy", "site": ["O", "8m", 0.2915, 0, 0.2497]}, "method": {"name": "r²SCAN supercell at one k-point, searched from several starting structures in PBEsol, corrected for its size, and set against HSE06's band edges", "program": "VASP 6.6.1, with our DFT code for the band edges and the permittivity, and pydefect 0.10.1 for the correction", "known_error": "Seven anion vacancies' levels were 0.6 eV from measured ones on average; formation energies were 0.5 eV off for Schottky and Frenkel pairs, nearly all in halides, and a like calculation of neutral oxygen vacancies was 0.8 eV off."}, "notes": ["The remaining notes are on the crystal's structure and ground state.", "The gap in r²SCAN is typically 20 to 30% too narrow, by our tests."], "caution": "Some of these results are doubtful; see the notes after them.", "structure": {"cell": {"a": 7.27, "b": 7.958, "c": 12.837}, "sites": [["Rb", "4e", 0.2671, 0, 0], ["Li", "4g", 0, 0.3421, 0], ["Li", "8l", 0, 0.3547, 0.2688], ["Li", "16o", 0.2273, 0.344, 0.1345], ["Pb", "2c", 0.5, 0.5, 0], ["Pb", "4i", 0, 0, 0.228], ["O", "4f", 0.2048, 0.5, 0], ["O", "8l", 0, 0.187, 0.3728], ["O", "8l", 0, 0.2184, 0.1289], ["O", "8m", 0.2915, 0, 0.2497]], "relaxed_in": "r²SCAN", "starting_structure": "a calculated one from the Materials Project"}, "values": {"host_band_gap_eV": 3.42, "stable_charges": [2, 1, 0], "further_charges_may_be_stable": true, "transition_levels": [{"charges": "+2/+1", "above_valence_band_eV": 1.68, "below_conduction_band_eV": 1.74}, {"charges": "+1/0", "above_valence_band_eV": 1.85, "below_conduction_band_eV": 1.57}], "formation_energy_with_fermi_level_at_valence_band_top_eV": {"+2": -1.87, "+1": -0.19, "0": 1.67}, "formation_energy_with_fermi_level_in_mid_gap_eV": 1.53, "growth_for_these_energies": {"favours_the_defect": "most", "chemical_potentials_from_elements_at_0_K_eV": {"O": -1.44}, "in_equilibrium_with": ["solid Li₂O from the Materials Project", "solid PbO from the Materials Project", "solid Rb₂Pb₂O₃ from the Materials Project"]}, "opposite_growth": {"chemical_potentials_from_elements_at_0_K_eV": {"O": -1.1}, "in_equilibrium_with": ["O₂ gas at 1000 K and 1 bar"], "adds_to_formation_energy_eV": 0.34}, "unpaired_electrons": {"+2": 0, "+1": 1, "0": 0}, "capture_of_a_carrier": {"charge_before": 2, "captures": "electron", "zero_phonon_line_eV": 1.74, "relaxation_energy_eV": 1.12, "mean_phonon_energy_meV": 44, "huang_rhys_factor": 25.6, "classical_barrier_to_nonradiative_capture_eV": 0.09, "emission_peak_if_radiative_eV": null, "emission_width_at_300_K_eV": null}}, "ground_state": {"method": "r²SCAN", "program": "our DFT code", "energy_above_hull_meV_per_atom": 0, "magnetic_order": "none"}, "notes_on_the_results": {"notes": ["Charges from +2 to 0 were calculated, in a supercell of 132 atoms whose images lie 10.8 Å apart. There, at one mean-value k-point, away from Γ, VASP relaxed eight defect structures with PBEsol, and then, with r²SCAN, the best at each charge that the defect held. A relaxation stops, often at its first step in the second functional, once it is predicted to gain under 4 meV more in the first or 8 meV in the second, and that gain is counted. One that runs out of steps may have up to 50 meV left. The size correction (after Kumagai and Oba) uses a static permittivity of 8.5 to 14.4 by axis. Of three sites it is on the one that is lowest at a charge of +2, by 0.11 and 0.23 eV in PBEsol. Its other charges were started only there, and on another site its levels may differ. Of the four sites that O has, only three were calculated.", "Aligned by the mean electrostatic potential, HSE06's valence-band top lies 0.65 eV below r²SCAN's, and its conduction-band bottom 0.22 eV above r²SCAN's, whose gap is 2.55 eV with the supercell's settings. These values leave out spin–orbit coupling, which widens the ground state's gap by 0.02 eV. Unless it is said below, a deep level stays put while those edges move, so its depth changes by that edge's shift.", "At a charge of +2, its 4 nearest Li (at first 1.93 Å away) move about 0.35 Å outwards, and its nearest Pb (at first 2.14 Å away) moves about 0.2 Å outwards. At a charge of +1, with one unpaired electron and 91% of the atoms' spin on four O and one Pb, its 4 nearest Li (at first 1.93 Å away) move about 0.3 Å outwards, and its nearest Pb (at first 2.14 Å away) moves by under 0.05 Å on average. At a charge of 0, its 4 nearest Li (at first 1.93 Å away) move about 0.25 Å outwards, and its nearest Pb (at first 2.14 Å away) moves about 0.2 Å inwards.", "At a charge of +2 the defect can capture an electron from the conduction-band bottom, which frees 1.74 eV. The atoms then move, by 4.1 amu^½ Å in mass-weighted distance, and give 1.12 eV to phonons, so the emission peaks at 0.62 eV. Of that relaxation, 0.33 eV is the correction for the cell's size, mostly for the ions' polarisation beyond it. The motion and its forces are only those within the cell. By the forces that set off that motion, the phonons' mean energy is 44 meV, and so the Huang–Rhys factor is 26. That makes the band 0.52 eV wide at half its height in the cold, and 0.63 eV at 300 K. The two states' parabolas cross 0.09 eV up, which is the classical barrier to capture without light. Any error in HSE06's gap passes into these energies. Stiff modes rule the phonons' mean energy, so the Huang–Rhys factor is a lower bound. By these energies so much of what the capture frees goes to phonons that it would hardly give light, so its peak and width are only for information. The electron is taken from its band's edge, though by this method it first traps itself in this crystal, by 0.41 eV, which would lower the zero-phonon line by as much. In our tests in GaN, this method's emission peaks were 0.15 to 0.9 eV too low.", "No run was made at a negative charge, since the search stops where PBEsol shows no level of the defect's own for more electrons, so such a state isn't ruled out.", "O₂ is taken as no richer than at 1000 K and 1 bar, and all else is at 0 K. With the Fermi level less than 0.93 eV above the valence-band top its energy is below zero, so it would form until it had pushed the Fermi level back.", "The charge +1 is stable by only 0.09 eV, which is within this method's error, so it may not be stable at all. In such a compound of Pb, HSE06's gap may be too wide as well as too narrow, and the levels' depths err with it. The edges' error also passes into the formation energies of charged states, and of those with a shallow or localised carrier."]}, "run_times": {"this_property": ["Our DFT code, r²SCAN single point (33 atoms, 32 k-points): 19 s on 4 vCPUs (AMD EPYC).", "Our DFT code, HSE06 single point with band energies (33 atoms, 32 k-points, bands at 2 k-points): 2.3 min on 16 vCPUs (AMD EPYC).", "Our DFT code, r²SCAN single point with band energies (33 atoms, 4×4×4 k-mesh, bands at 4 k-points): 7 s on 16 vCPUs (AMD EPYC).", "Our DFT code, r²SCAN DFPT Γ-point phonons, permittivity and Born charges with their ground state (33 atoms, 48 k-points, further k-points of its own for the field's response): 89 s on 16 vCPUs (AMD EPYC).", "pydefect, finite-size charge corrections, 10 runs: 2 to 4 s each on 4 vCPUs, summing to 28 s.", "Its runs, timed or not, include those on the perfect crystal, and any on an element, but not those behind its hull of competing phases."]}}